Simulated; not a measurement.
{"formula": "Mg5NiAg2", "space_group": "Pbam", "property": "plasma frequency and Fermi velocity", "method": {"name": "r²SCAN", "program": "The DFT code and BoltzTraP2 26.3.1", "known_error": "In our tests on 28 metals, its plasma frequencies missed the measured ones by 13% in the median and were mostly too high, most of all in the magnets Fe and FeSn, at 1.7 and 2.6 times the measured."}, "notes": ["BoltzTraP2 interpolated the bands from 6093 irreducible k-points. The sums over the Fermi surface are at 300 K, without spin–orbit coupling. The plasma frequency is Drude's, unscreened. All electrons are taken to have one mean free path λ, which isn't calculated. Correlations that make electrons heavier are left out."], "values": {"plasma_frequency_eV": 6.25, "rms_fermi_velocity_1e5_m_per_s": 8.55, "resistivity_times_mean_free_path_1e-16_ohm_m2": 11.3, "lowest_plasma_frequency_eV": 6.07, "highest_plasma_frequency_eV": 6.38, "resistivity_times_mean_free_path_along_best_axis_1e-16_ohm_m2": 11.1, "resistivity_times_mean_free_path_along_worst_axis_1e-16_ohm_m2": 11.5}, "structure": {"cell": {"a": 5.718, "b": 11.127, "c": 4.484}, "sites": [["Mg", "2a", 0, 0, 0], ["Mg", "4g", 0.1067, 0.2706, 0], ["Mg", "4h", 0.1654, 0.6053, 0.5], ["Ni", "2c", 0, 0.5, 0], ["Ag", "4h", 0.1623, 0.8678, 0.5]], "relaxed_in": "r²SCAN", "starting_structure": "a calculated one from the Alexandria database"}, "ground_state": {"method": "r²SCAN", "program": "dft", "energy_above_hull_meV_per_atom": 50, "magnetic_order": "none"}, "notes_on_the_results": {"notes": ["The plasma frequency is 6.38 eV along c, 6.29 along b and 6.07 along a, with a root mean square of 6.25. On their own k-mesh, these sums have 0.36 states per eV and atom at the Fermi level.", "The resistivity times λ is 11.1 × 10⁻¹⁶ Ω m² along b, 11.2 along c and 11.5 along a, with a harmonic mean of 11.3."]}, "run_times": {"this_property": ["r²SCAN single point with band energies, 16 runs (16 atoms, 168 k-points): from 17 s (bands at 336 k-points) to 2.1 min (bands at 1,219 k-points) on 16 vCPUs, summing to 16 min.", "BoltzTraP2, band interpolation and Boltzmann transport, 5 runs (16 atoms, 8 bands): from 8 s (56 irreducible k-points) to 37 s (2,250 irreducible k-points) on 4 vCPUs (AMD EPYC), summing to 76 s.", "BoltzTraP2, band interpolation and Boltzmann transport (16 atoms, 8 bands, 6,093 irreducible k-points): 2.1 min on 32 vCPUs (Intel Xeon).", "Together these used 5.4 vCPU-hours."]}}